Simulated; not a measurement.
{"formula": "Y2BiF11", "space_group": "Ibam", "property": "a calculation that gave no result", "of": {"calculation": "a search for hops corrected by DFT", "settings": {"ion": "F", "by": "vacancy", "directions": 1}}, "method": {"name": "a search for hops corrected by DFT, for the crystal as relaxed in r²SCAN", "program": "UPET 0.3.1, and the DFT code"}, "notes": ["The remaining notes are on the crystal's structure and ground state.", "The gap of a halide in r²SCAN is typically 25 to 35% too narrow, by our tests."], "structure": {"cell": {"a": 7.938, "b": 10.213, "c": 10.694}, "sites": [["Y", "8j", 0.1362, 0.3182, 0], ["Bi", "4a", 0, 0, 0.25], ["F", "4d", 0.5, 0, 0], ["F", "8j", 0.1291, 0.7209, 0], ["F", "16k", 0.0919, 0.1637, 0.1504], ["F", "16k", 0.2049, 0.064, 0.3585]], "relaxed_in": "r²SCAN", "starting_structure": "a calculated one from the Alexandria database"}, "ground_state": {"method": "r²SCAN", "program": "dft", "energy_above_hull_meV_per_atom": 73, "magnetic_order": "none"}, "notes_on_the_results": {"notes": ["No barrier is given for F by vacancies, since one candidate hop's saddle wasn't reached or wasn't sought, and the learned potential's rough energy halfway along it, 0.16 eV in this supercell, leaves open that this hop gives a lower path, once 0.25 eV is allowed for that energy's error. The search ran in the learned potential PET-MAD, in a supercell of 84 atoms that repeats every 10.2 Å, with the crystal's lattice held. The vacancy is made by removing F⁻, against a uniform background charge. In PET-MAD the perfect supercell is slightly unstable: relaxed from small random shifts, its atoms end up to 0.49 Å from their sites, and its energy falls by 4.8 meV per atom, or 0.40 eV in all. The hops are those of the distorted supercell, with one of each kind standing for the rest. As the potential relaxes it in this supercell, without DFT, the vacancy is lowest at F3. It is 0.08 eV higher when split, with one F between two empty sites, F3 and F4, that lie 2.49 Å apart (that F has 1 Bi at 2.00 Å and 8 F at 2.65 to 3.10 Å); 0.27 eV higher when split, with one F between two empty sites, F2 and F4, that lie 2.73 Å apart (that F has 2 Y at 2.12 to 2.28 Å and 5 F at 2.56 to 2.84 Å); 0.27 eV higher at F4; and 0.46 eV higher at F2. In r²SCAN, the split form on F3/F4 is the lowest, and the split form on F2/F4 is 0.02 eV higher, F3 is 0.14 eV higher, F4 is 0.31 eV higher and F2 is 0.36 eV higher. As DFT relaxed the split form on F2/F4, an atom moved 0.8 Å, so its energy may be another form's. As DFT relaxed F4, an atom moved 1.0 Å, so its energy may be another form's. Energies are counted from the vacancy's lowest form, and the potential's values, in the same supercell, are in brackets. Those values, all of the potential's other figures below and the lengths of the hops come from structures that the potential relaxed and DFT didn't. The potential's figures are counted from its own lowest form, which it puts 0.08 eV below the one that is lowest in r²SCAN. The vacancy's hops calculated in r²SCAN are one from the split form on F3/F4 to F3, in which 2 atoms move together, by 2.61 and 0.97 Å, with its saddle at 0.30 eV (0.39); one from the split form on F3/F4 to F2, in which 2 atoms move together, by 2.66 and 1.69 Å, at 0.43 eV (0.54). The potential's own energies, on structures that it relaxed and DFT didn't, give 0.54 eV in this supercell. Taken as they stand, DFT's give a path along c at 0.43 eV. That figure fails a check, so it may be far off, and doesn't count as a value. The path also needs 3 other kinds of hop, with lower saddles, which only the potential calculated. DFT starts each form from the potential's structure, and can relax it into another, so two forms with one energy in DFT may have become the same. In the supercell the potential has 0.54 eV for the saddle that limits its own easiest path, and on the same structures, with no atom moved, a second potential, PET-OMat, has 0.25 eV."]}, "run_times": {"this_calculation": ["The learned potential PET-MAD, relaxations and nudged elastic bands for a vacancy's hops, then single points of the smaller cell in PET-OMat (83 atoms, at least 26 paths, minima and saddles relaxed again with 167 atoms): 2.0 h on 16 vCPUs (AMD EPYC).", "The learned potential PET-MAD, finite-difference Hessian to precondition DFT's steps, 7 runs (83 atoms): 85 to 94 s each on 4 vCPUs (AMD EPYC), summing to 11 min.", "r²SCAN single point, 37 runs (83 atoms, 1 k-point, charged cell): 15 to 57 s each on 4 vCPUs, summing to 13 min.", "Together these used 34 vCPU-hours."]}}